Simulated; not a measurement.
{"formula": "Ca2Pd2Pt2As3", "space_group": "I-4m2", "property": "Bader charges", "method": {"name": "r²SCAN, with Bader's analysis of the density", "program": "our DFT code", "known_error": "In our tests on over 100 crystals, our DFT code's and VASP's mean charges of an element differed by 0.01 e in the median, and by about 0.3 e at most, in perchlorates, where our DFT code's match a calculation with all the electrons."}, "notes": ["Sites are numbered by element in the order of the structure's list, and are given only where an element's atoms differ by 0.05 e or more.", "A Bader charge is not an oxidation state: in a salt it's usually smaller, and in an alloy it also counts how the atoms share the space.", "Our own script averages the atoms' charges, and gives any maximum of the density on a bond between two like atoms of a non-metal or metalloid to those atoms.", "Electrons between the atoms, as in an electride, count as an atom's unless the density has a maximum there.", "The values leave out spin–orbit coupling."], "structure": {"cell": {"a": 4.203, "c": 20.091}, "sites": [["Ca", "4e", 0, 0, 0.1295], ["Pd", "4f", 0, 0.5, 0.4995], ["Pt", "4e", 0, 0, 0.3075], ["As", "2c", 0, 0.5, 0.25], ["As", "4e", 0, 0, 0.4266]], "relaxed_in": "r²SCAN", "starting_structure": "a calculated one, made by putting other elements into a structure from the Materials Project or the Crystallography Open Database and relaxing it with the learned potential PET-OMat"}, "values": {"mean_charges_e": {"Ca": 1.47, "Pd": -0.28, "Pt": -0.82, "As": -0.25}, "charges_of_unlike_sites_e": {"As1": -0.08, "As2": -0.33}, "mean_basin_volumes_Å3": {"Ca": 13.6, "Pd": 19.3, "Pt": 27.0, "As": 19.2}}, "ground_state": {"method": "r²SCAN", "program": "our DFT code", "energy_above_hull_meV_per_atom": 5, "magnetic_order": "none"}, "run_times": {"this_property": ["Our DFT code, r²SCAN single point with Bader charges (9 atoms, 576 k-points): 37 s on 4 vCPUs (AMD EPYC)."]}}